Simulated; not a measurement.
{"formula": "Hg2SnSe4", "space_group": "I-4", "property": "surface energy and band edges", "of": {"face": "(1 0 1)", "terminations": ["Se, with Hg at 0.83 Å and Se at 1.77 Å beneath it as cut", "Hg, with Se at 0.81 Å and Se at 1.89 Å beneath it as cut"]}, "method": {"name": "r²SCAN+rVV10 on a slab", "program": "dft"}, "notes": ["The cut breaks 7.9 Hg–Se (2.68 Å) bonds per nm², for the two new faces together.", "The slab's two sides differ, so its energy and stress are their means, and any pair of numbers is in the order of the terminations.", "The slab is bare and stoichiometric. A learned potential (PET-OMat) chose its cut.", "The values leave out spin–orbit coupling.", "The remaining notes are on the crystal's structure and ground state.", "Without spin–orbit coupling, a narrow gap in r²SCAN+rVV10 of a compound of Sb, Te, Hg or Tl can be too wide as well as too narrow.", "With spin–orbit coupling a gap in r²SCAN+rVV10 is usually too narrow, so it needn't be nearer the real one than the gap without."], "caution": "Some of these results are doubtful; see the notes after them.", "values": {"mean_surface_energy_J_per_m2": null, "ionisation_energy_eV": null, "electron_affinity_eV": null}, "structure": {"cell": {"a": 5.821, "c": 11.62}, "sites": [["Hg", "2a", 0, 0, 0], ["Hg", "2c", 0, 0.5, 0.25], ["Sn", "2b", 0, 0, 0.5], ["Se", "8g", 0.2069, 0.2734, 0.637]], "relaxed_in": "r²SCAN+rVV10", "starting_structure": "a measured one from the Crystallography Open Database", "slab": {"atoms": 28, "thickness_A": 20.8, "surface_cell": {"a": 5.82, "b": 7.12, "gamma": 114.1}}}, "ground_state": {"method": "r²SCAN+rVV10", "program": "dft", "energy_above_hull_meV_per_atom": 12, "magnetic_order": "none"}, "notes_on_the_results": {"notes": ["As cut, the slab seems to have an electric field inside, from a polar cut or from charge that passes between its sides, and it wasn't relaxed. Another termination of this face needn't have one. Such a field tilts a slab's levels, and makes its energy depend on its thickness. So its figures are unreliable, and none is given as a value."], "on_the_method": {"known_error": "None applies, since it gives no value."}}, "run_times": {"this_property": ["The learned potential PET-OMat, first guess at the structure, which DFT may not use (7 atoms): 11 s on 4 vCPUs (AMD EPYC).", "The learned potential PET-OMat, screening and relaxations of candidate slabs, 5 runs (at most 128 atoms): from 60 s (1 face) to 8.6 min (14 faces) on 16 vCPUs (AMD EPYC), summing to 15 min.", "r²SCAN+rVV10 single point, 32 runs: from 21 s (14 atoms, 90 k-points) to 6.3 min (84 atoms, 32 k-points, cell with vacuum) on 16 vCPUs (AMD EPYC), summing to 64 min.", "r²SCAN+rVV10 single point, 3 runs (7 atoms): from 22 s (165 k-points) to 33 s (176 k-points) on 4 vCPUs (AMD EPYC), summing to 82 s.", "r²SCAN+rVV10 relaxation in a fixed cell, 5 runs (8 k-points, cell with vacuum): from 73 s (42 atoms, 6 steps) to 6.0 min (56 atoms, 15 steps) on 16 vCPUs (AMD EPYC), summing to 18 min.", "r²SCAN+rVV10 single point with band energies, 2 runs (cell with vacuum): 3.2 min (56 atoms, 15 k-points, bands at 22 k-points) and 6.1 min (84 atoms, 12 k-points, bands at 17 k-points) on 16 vCPUs (AMD EPYC).", "r²SCAN+rVV10 single point with band energies, 2 runs (7 atoms, bands at 1 k-point): 10 s (75 k-points) and 11 s (5×5×5 k-mesh) on 4 vCPUs (AMD EPYC).", "HSE06 single point with band energies (7 atoms, 75 k-points, bands at 2 k-points): 21 s on 16 vCPUs (AMD EPYC).", "HSE06 single point, 2 runs (6 k-points, cell with vacuum): 4.3 min (42 atoms) and 12 min (56 atoms) on 16 vCPUs (AMD EPYC).", "Together these used 33 vCPU-hours.", "These runs were for 9 cuts of its faces together."]}}